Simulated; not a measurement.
{"formula": "C10H10N2", "space_group": "P2_1", "property": "refractive index and optical absorption", "method": {"name": "r²SCAN+rVV10 by independent particles, moved to HSE06's gap, without excitons, local fields, phonons or spin–orbit coupling", "program": "dft", "known_error": "In our tests on three crystals of molecules or rare-gas atoms the refractive index was 6 to 9% too high, partly because their relaxed cells are denser than the measured ones."}, "notes": ["Local fields, which are strong in a molecule or a molecular ion, would lower the index most along its bonds, and can halve the birefringence.", "The onsets rest on HSE06's gap, which is too narrow in such crystals, and leave out excitons, which lower a real edge and so take back much of that error, or reverse it. In our two tests, that gap lay 0.3 and 0.4 eV above the measured edge of absorption.", "Coordinates of k are in the reciprocal axes of the conventional cell.", "The remaining notes are on the crystal's structure and ground state.", "In a crystal of molecules, the gap in r²SCAN+rVV10 was typically 35 to 45% narrower than by G₀W₀ in our tests."], "structure": {"cell": {"a": 5.416, "b": 8.501, "c": 8.684, "beta": 90.81}, "sites": [["C", "2a", 0.0208, 0, 0.4912], ["C", "2a", 0.05, 0.5423, 0.2359], ["C", "2a", 0.0947, 0.0691, 0.6328], ["C", "2a", 0.1383, 0.9628, 0.202], ["C", "2a", 0.164, 0.0227, 0.3644], ["C", "2a", 0.312, 0.1586, 0.6426], ["C", "2a", 0.3145, 0.0714, 0.115], ["C", "2a", 0.3322, 0.7436, 0.802], ["C", "2a", 0.3812, 0.1145, 0.3745], ["C", "2a", 0.4561, 0.1834, 0.5141], ["H", "2a", 0.0496, 0.4662, 0.8442], ["H", "2a", 0.1473, 0.4309, 0.5151], ["H", "2a", 0.2022, 0.8405, 0.196], ["H", "2a", 0.1826, 0.7453, 0.7167], ["H", "2a", 0.2166, 0.1753, 0.0697], ["H", "2a", 0.2538, 0.7182, 0.9143], ["H", "2a", 0.3663, 0.2101, 0.7522], ["H", "2a", 0.4112, 0.0145, 0.021], ["H", "2a", 0.3792, 0.7554, 0.4779], ["H", "2a", 0.421, 0.8595, 0.8049], ["N", "2a", 0.1714, 0.5168, 0.1295], ["N", "2a", 0.4927, 0.1216, 0.2348]], "relaxed_in": "r²SCAN+rVV10", "starting_structure": "a measured one from the Crystallography Open Database"}, "values": {"refractive_index_at_long_wavelengths": 1.83, "electronic_permittivity": 3.36, "refractive_index_at_589_nm": 1.92, "refractive_index_at_589_nm_by_polarisation": {"along b": 1.66, "at 32° from a": 1.72, "at 32° from c": 2.31}, "birefringence_at_long_wavelengths": 0.521, "birefringence_at_589_nm": 0.655, "abbe_number": 12, "onset_of_direct_absorption_at_1_per_μm_eV": 3.82, "onset_above_band_gap_eV": 0.02, "onset_of_direct_absorption_at_10_per_μm_eV": 3.82, "direct_absorption_at_589_nm_per_μm": 0, "efficiency_of_an_ideal_solar_cell_0.5_μm_thick_by_direct_absorption_percent": 0.2}, "ground_state": {"method": "r²SCAN+rVV10", "program": "dft", "energy_above_hull_meV_per_atom": 187, "magnetic_order": "none"}, "notes_on_the_results": {"notes": ["Every transition is moved up by 0.74 eV, which makes the least direct gap 3.82 eV, as in HSE06. That is also its band gap, to within 0.02 eV.", "The transition across r²SCAN+rVV10's least direct gap, at a point near k = (0.04, 0.04, 0.29), is allowed: its Kane energy 2|p|²/m is 1.15 eV, as a mean over polarisations.", "The polarisations' onsets lie close together: their spread, from where one reaches 1 per μm to where all do, is 0.07 eV.", "Up to 11 eV, the mean ε₂, smoothed by 0.1 eV, has 5 peaks, of which the lowest in energy and the most prominent are 11 at 4.0 eV, 3.3 at 5.7 eV, 2.4 at 6.4 eV and 3.2 at 8.8 eV.", "The remaining notes are on the crystal's structure and ground state.", "Its volume ends 6% smaller than in the measured structure from which it began. The calculation leaves out thermal and zero-point expansion."]}, "run_times": {"this_property": ["HSE06 single point with band energies (44 atoms, 16 k-points, bands at 5 k-points): 48 s on 16 vCPUs (Intel Xeon).", "r²SCAN+rVV10 single point with independent-particle optics (44 atoms, 54 k-points, 161 bands, k·p interpolation between the k-points): 25 s on 16 vCPUs (AMD EPYC).", "r²SCAN+rVV10 single point with independent-particle optics (44 atoms, 54 k-points, 1 k-point for the optics, 61 empty bands): 28 s on 16 vCPUs (Intel Xeon).", "Together these used 27 vCPU-minutes."]}}